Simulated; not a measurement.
{"formula": "AuIrS2", "space_group": "P6_3/mmc", "property": "infrared spectrum", "method": {"name": "r²SCAN, from the harmonic vibrations at Γ and the Born charges", "program": "dft", "known_error": "In our tests of r²SCAN on 200 measured infrared and Raman lines of 41 crystals, half of the frequencies were within 1.6% and nine in ten within 7%, soft ones worst, but no intensity was compared with a measurement."}, "notes": ["By symmetry, the optical modes are A1g + E1g + 2E2g, seen in Raman spectra alone; 2A2u + 2E1u, seen in infrared spectra alone; and 2B1g + 2B2u + 2E2u, seen in neither.", "Only a few kinds of bond are examined in naming a mode's motion, so it may also stretch others.", "The lines are at their harmonic, transverse frequencies. Stability away from Γ wasn't calculated. Intensities are areas, averaged over directions and for a mole of the formula as it's written. A relative one has the largest as 100, and is null where symmetry forbids the line. Brackets give the direction of the field that is absorbed. Only the main shares of the kinetic energy are given.", "The values leave out spin–orbit coupling.", "The remaining notes are on the crystal's structure and ground state.", "The gap in r²SCAN is typically 20 to 30% too narrow, by our tests."], "values": {"infrared_active_lines": 4, "strongest_line_cm-1": 409, "its_intensity_km_per_mol": 10.8, "total_intensity_km_per_mol": 24.7, "highest_polar_longitudinal_frequency_cm-1": 410, "lines": [{"frequency_cm-1": 28, "symmetry": "E2u", "relative_intensity": null, "raman_active": false, "kinetic_energy": "Ir 77%, S 23%"}, {"frequency_cm-1": 64, "symmetry": "E2g", "relative_intensity": null, "raman_active": true, "kinetic_energy": "Au 100%"}, {"frequency_cm-1": 80, "symmetry": "E1u (⊥ c)", "relative_intensity": 46, "raman_active": false, "kinetic_energy": "Au 56%, Ir 38%"}, {"frequency_cm-1": 118, "symmetry": "B2u", "relative_intensity": null, "raman_active": false, "kinetic_energy": "Ir 93%"}, {"frequency_cm-1": 121, "symmetry": "B1g", "relative_intensity": null, "raman_active": false, "kinetic_energy": "Au 95%"}, {"frequency_cm-1": 153, "symmetry": "A2u (∥ c)", "relative_intensity": 78, "raman_active": false, "kinetic_energy": "Ir 51%, Au 49%"}, {"frequency_cm-1": 326, "symmetry": "E1g", "relative_intensity": null, "raman_active": true, "kinetic_energy": "S 100%", "motion": "stretches Ir–S"}, {"frequency_cm-1": 341, "symmetry": "E2g", "relative_intensity": null, "raman_active": true, "kinetic_energy": "S 100%", "motion": "stretches Ir–S"}, {"frequency_cm-1": 359, "symmetry": "E2u", "relative_intensity": null, "raman_active": false, "kinetic_energy": "S 77%, Ir 23%", "motion": "stretches Ir–S"}, {"frequency_cm-1": 380, "symmetry": "E1u (⊥ c)", "relative_intensity": 4, "raman_active": false, "kinetic_energy": "S 80%, Ir 19%", "motion": "stretches Ir–S"}, {"frequency_cm-1": 409, "symmetry": "A2u (∥ c)", "relative_intensity": 100, "raman_active": false, "kinetic_energy": "S 86%", "motion": "stretches Au–S and Ir–S"}, {"frequency_cm-1": 409, "symmetry": "B2u", "relative_intensity": null, "raman_active": false, "kinetic_energy": "S 93%", "motion": "stretches Au–S and Ir–S"}, {"frequency_cm-1": 448, "symmetry": "B1g", "relative_intensity": null, "raman_active": false, "kinetic_energy": "S 95%", "motion": "stretches Au–S"}, {"frequency_cm-1": 457, "symmetry": "A1g", "relative_intensity": null, "raman_active": true, "kinetic_energy": "S 100%", "motion": "stretches Au–S and Ir–S"}]}, "structure": {"cell": {"a": 3.58, "c": 13.851}, "sites": [["Au", "2c", "1/3", "2/3", 0.25], ["Ir", "2a", 0, 0, 0], ["S", "4f", "1/3", "2/3", 0.0837]], "relaxed_in": "r²SCAN", "starting_structure": "a calculated one from the Alexandria database"}, "ground_state": {"method": "r²SCAN", "program": "dft", "energy_above_hull_meV_per_atom": 0, "magnetic_order": "none"}, "notes_on_the_results": {"notes": ["The Born charges, as means over directions and each element's atoms, are −0.19 for Au, −0.21 for Ir and 0.20 for S. A line's dipole needn't follow from the mean Born charges, since their principal values run from −0.55 to 0.52 for Au and from −1.30 to 0.34 for Ir."]}, "run_times": {"this_property": ["r²SCAN DFPT Γ-point phonons, permittivity and Born charges with their ground state (8 atoms, 128 k-points, 300-point k-mesh for the density and further k-points of its own for the field's response): 21 s on 16 vCPUs (AMD EPYC)."]}}